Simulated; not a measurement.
{"formula": "Li4TiOsO6", "space_group": "C2", "property": "electric field gradients and quadrupole couplings", "method": {"name": "r²SCAN", "program": "dft", "known_error": "These runs use the DFT code's usual PAW data, as the ground state did."}, "notes": ["The gradients are for atoms at rest. Vzz is the tensor's principal value of largest size. A coupling is the size of eQVzz/h, for the isotope's tabulated quadrupole moment Q (Stone, IAEA, INDC(NDS)-0833, 2021). A site's number counts its element's sites in the structure's order.", "Spin–orbit coupling is left out, which can move the gradients at and beside Os. In our tests it moved some heavy elements' by next to nothing, and Bi's in Bi₂Se₃ by over half.", "We haven't compared a gradient at Os with measurement, so the known error doesn't cover it.", "The gradients are those of the magnetic state, whose order, uneven filling of the orbitals or slight distortion can give a site a gradient or an asymmetry that the structure's symmetry forbids. Where it makes a site's atoms differ, the largest is given. An NQR line leaves out the hyperfine field of that order, which would split it.", "The gradient at Os depends on how its open d shell is filled, which spin–orbit coupling, left out here, can change. In our tests on four salts of Fe with nearly degenerate d orbitals, the splittings were mostly 1.6 to 3 times too large.", "The remaining notes are on the crystal's structure and ground state.", "With spin–orbit coupling a gap in r²SCAN is usually too narrow, so it needn't be nearer the real one than the gap without.", "The magnetic orders were compared without spin–orbit coupling, which is strong on Os, and can change which is lowest.", "r²SCAN can choose the wrong magnetic order, or give one to a crystal that really has none."], "caution": "Some of these results are doubtful; see the notes after them.", "values": {"sites": {"Li1": {"Vzz_1e21_V_per_m2": 0.085, "asymmetry": 0.31, "isotope": "7Li", "quadrupole_coupling_size_MHz": 0.082, "highest_NQR_line_MHz": 0.042}, "Li2": {"Vzz_1e21_V_per_m2": 0.061, "asymmetry": 0.15, "isotope": "7Li", "quadrupole_coupling_size_MHz": 0.059, "highest_NQR_line_MHz": 0.03}, "Li3": {"Vzz_1e21_V_per_m2": -0.078, "asymmetry": 0.12, "isotope": "7Li", "quadrupole_coupling_size_MHz": 0.076, "highest_NQR_line_MHz": 0.038}, "Li4": {"Vzz_1e21_V_per_m2": 0.087, "asymmetry": 0.65, "isotope": "7Li", "quadrupole_coupling_size_MHz": 0.084, "highest_NQR_line_MHz": 0.045}, "Ti": {"Vzz_1e21_V_per_m2": 2.08, "asymmetry": 0.1, "isotope": "49Ti", "quadrupole_coupling_size_MHz": 12.4, "highest_NQR_line_MHz": 2.65}, "Os": {"Vzz_1e21_V_per_m2": 3.28, "asymmetry": 0.84, "Vzz_axis": "towards a neighbouring O", "isotope": "189Os", "quadrupole_coupling_size_MHz": 68.3, "highest_NQR_line_MHz": 38.0}, "O1": {"Vzz_1e21_V_per_m2": 6.52, "asymmetry": 0.43, "isotope": "17O", "quadrupole_coupling_size_MHz": 4.04, "highest_NQR_line_MHz": 1.17}, "O2": {"Vzz_1e21_V_per_m2": 4.58, "asymmetry": 0.46, "isotope": "17O", "quadrupole_coupling_size_MHz": 2.83, "highest_NQR_line_MHz": 0.819}, "O3": {"Vzz_1e21_V_per_m2": 6.47, "asymmetry": 0.16, "isotope": "17O", "quadrupole_coupling_size_MHz": 4.01, "highest_NQR_line_MHz": 1.2}}}, "structure": {"cell": {"a": 5.083, "b": 8.584, "c": 5.147, "beta": 108.74}, "sites": [["Li", "2a", 0, 0, 0], ["Li", "2a", 0, 0.323, 0], ["Li", "2a", 0, 0.6601, 0], ["Li", "2b", 0, 0.1593, 0.5], ["Ti", "2b", 0, 0.8092, 0.5], ["Os", "2b", 0, 0.5022, 0.5], ["O", "4c", 0.2423, 0.8345, 0.2751], ["O", "4c", 0.2455, 0.4882, 0.2752], ["O", "4c", 0.2447, 0.6636, 0.7544]], "relaxed_in": "r²SCAN", "starting_structure": "a calculated one from the Open Quantum Materials Database"}, "ground_state": {"method": "r²SCAN", "program": "dft", "energy_above_hull_meV_per_atom": 41, "magnetic_order": "antiferromagnetic"}, "notes_on_the_results": {"notes": ["By Löwdin's projections in the DFT code, Os's d orbitals hold 6.02 electrons, and dxy + dx²−y² − (dxz + dyz)/2 − dz² is +0.40, with z along the axis of Vzz. These counts move charge from anions to cations, so they compare only between sites with like neighbours, and to about 0.03 electron. A positive imbalance makes Vzz more positive, but uneven p orbitals, which aren't counted, often outweigh it.", "Where the asymmetry is near 1, Vzz's sign and axis say little.", "The remaining notes are on the crystal's structure and ground state.", "Without a U, the gap in r²SCAN of a compound with moments on an open d shell can be several times too narrow.", "By the formula's charges, its Os has four 5d electrons, and in an octahedron spin–orbit coupling usually leaves such an ion with no moment (J = 0). So the real crystal may well have no moments on Os, and no order of them. In our tests K₂OsBr₆ and Ba₂YIrO₆ kept their moments even with the coupling, though both are really non-magnetic (Warzanowski et al., doi:10.1103/PhysRevB.108.125120, 2023; and Hammerath et al., arXiv:1707.06027, 2017)."]}, "run_times": {"this_property": ["r²SCAN single point with electric field gradients (24 atoms, 224 k-points, spin-polarised): 82 s on 16 vCPUs (Intel Xeon).", "r²SCAN single point (24 atoms, 224 k-points, spin-polarised): 2.0 min on 16 vCPUs (Intel Xeon).", "Together these used 53 vCPU-minutes."]}}